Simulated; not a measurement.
{"formula": "Zr3Ni3Sb4", "space_group": "I-43d", "property": "refractive index and optical absorption", "method": {"name": "r²SCAN by independent particles, moved to HSE06's gap, without excitons, local fields, phonons or spin–orbit coupling", "program": "dft", "known_error": "In our tests on 54 crystals with direct gaps over 1.2 eV, it missed the refractive index measured below the gap by 3% on average, while Abbe numbers were about a quarter too high, and absorption near the edge was often only half the measured."}, "notes": ["If p, d or f levels of Sb form a band edge, spin–orbit coupling mixes them, which can brighten a weak or forbidden transition, though not one that parity forbids.", "The onsets share the error of HSE06's gap. In our tests on eight compounds of Cr, Fe, Co or Ni without moments, HSE06's gap was always wider than the measured one, by 0.5 to 2.3 eV, about as much as it lay above plain r²SCAN's.", "Coordinates of k are in the reciprocal axes of the conventional cell."], "caution": "Some of these results are doubtful; see the notes after them.", "structure": {"cell": {"a": 9.093}, "sites": [["Zr", "12a", 0.375, 0, 0.25], ["Ni", "12b", 0.875, 0, 0.25], ["Sb", "16c", 0.0812, 0.0812, 0.0812]], "relaxed_in": "r²SCAN", "starting_structure": "a measured one from the Crystallography Open Database"}, "values": {"refractive_index_at_long_wavelengths": 5.34, "electronic_permittivity": 28.6, "refractive_index_at_589_nm": 4.77, "abbe_number": null, "onset_of_direct_absorption_at_1_per_μm_eV": 0.89, "onset_above_band_gap_eV": 0.27, "onset_of_direct_absorption_at_10_per_μm_eV": 1.18, "direct_absorption_at_589_nm_per_μm": 65, "efficiency_of_an_ideal_solar_cell_0.5_μm_thick_by_direct_absorption_percent": 16.4}, "ground_state": {"method": "r²SCAN", "program": "dft", "energy_above_hull_meV_per_atom": 16, "magnetic_order": "none"}, "notes_on_the_results": {"notes": ["Every transition is moved up by 0.12 eV, which makes the least direct gap 0.88 eV, as in HSE06. The band gap in HSE06 is 0.62 eV, and without phonons nothing is absorbed between the two.", "The transition across r²SCAN's least direct gap, at a point near k = (0.19, 0, 0), is weak: its Kane energy 2|p|²/m is 0.16 eV, as a mean over polarisations. That is summed over the 2 transitions within about 0.03 eV of the lowest. The first transition at that point whose mean Kane energy is 1 eV or more lies 0.58 eV higher.", "Up to 8 eV, the mean ε₂, smoothed, has a peak of 41 at 1.5 eV.", "Light of 589 nm lies above the direct gap, so the index there is the real part of a complex one, which we haven't tested and which can change fast with the wavelength. The index doesn't rise from 656 nm to 486, where it is 5.15 and 4.09, so it has no Abbe number.", "Sunlight (AM1.5G) offers 61.5 mA/cm² above the band gap of 0.62 eV, of which a film 500 nm thick on a mirror, with no reflection at its front, absorbs 51.8 by direct transitions. With only the radiative loss of a perfect absorber with that gap, a film's efficiency would be 16.4%.", "Spin–orbit coupling, which is left out, narrows the least direct gap by 0.06 eV, and may move the onsets by as much.", "The remaining notes are on the crystal's structure and ground state.", "Without spin–orbit coupling, a narrow gap in r²SCAN of a compound of Sb, Te, Hg or Tl can be too wide as well as too narrow."]}, "run_times": {"this_property": ["HSE06 single point with band energies (20 atoms, 4×4×4 k-mesh, bands at 2 k-points): 58 s on 32 vCPUs (AMD EPYC).", "r²SCAN single point with independent-particle optics, 2 runs (20 atoms, 5×5×5 k-mesh): 62 s (1 k-point for the optics, 88 empty bands) and 27 min (134 empty bands) on 4 vCPUs (AMD EPYC).", "Together these used 2.4 vCPU-hours."]}}